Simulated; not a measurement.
{"formula": "Sn4(C2O4)(PO4)2", "space_group": "P2_1/c", "property": "surface energy and band edges", "of": {"face": "(0 1 1)", "termination": "O, with SnO at 1.07 Å, P at 1.29 Å and SnO at 1.63 Å beneath it as cut"}, "method": {"name": "r²SCAN on a slab, with HSE06 for the band edges that are marked so", "program": "dft", "known_error": "In our tests on ten faces, ionisation energies were on average 0.4 eV off in HSE06 and 0.8 in r²SCAN, and up to 1.1 and 1.7 too low (MgO), and seven faces' affinities 0.3 and 0.4 eV off on average, and up to 0.9 and 1.2; the surface energy is untested."}, "notes": ["The band edges are the crystal's own, and leave out the face's states in the gap.", "The cut isn't flat, but goes round some atoms.", "The cut breaks 1.8 Sn–O (2.12 Å) bonds per nm², besides 3.7 Sn–O (2.73 Å) contacts, for the two new faces together.", "The slab is bare and stoichiometric. A learned potential (PET-OMat) chose its cut and starting positions, from which r²SCAN relaxed it, with its middle held. A reconstruction may have been missed.", "The values leave out spin–orbit coupling.", "The remaining notes are on the crystal's structure and ground state.", "The gap in r²SCAN is typically 20 to 30% too narrow, by our tests."], "structure": {"cell": {"a": 4.753, "b": 5.899, "c": 22.227, "beta": 96.16}, "sites": [["Sn", "4e", 0.2309, 0.128, 0.0682], ["Sn", "4e", 0.2512, 0.6589, 0.183], ["C", "4e", 0.4382, 0.5858, 0.0213], ["P", "4e", 0.2242, 0.7322, 0.8268], ["O", "4e", 0.0904, 0.1841, 0.6627], ["O", "4e", 0.2415, 0.5928, 0.2764], ["O", "4e", 0.2663, 0.5121, 0.0558], ["O", "4e", 0.348, 0.5018, 0.8109], ["O", "4e", 0.3648, 0.6692, 0.3867], ["O", "4e", 0.4828, 0.2132, 0.982]], "relaxed_in": "r²SCAN", "starting_structure": "a calculated one from the Materials Project", "slab": {"atoms": 120, "thickness_A": 17.1, "surface_cell": {"a": 4.75, "b": 23.0, "gamma": 84.1}}}, "values": {"surface_energy_J_per_m2": 0.34, "ionisation_energy_eV": 6.63, "electron_affinity_eV": 4.19, "ionisation_energy_hse06_eV": 6.95, "electron_affinity_hse06_eV": 3.66, "gap_at_face_eV": 1.09, "filled_surface_states_above_valence_top_eV": 0.71, "empty_surface_states_below_conduction_bottom_eV": 0.63, "tensile_surface_stress_averaged_over_directions_N_per_m": 0.4, "outer_atoms_move_out_from_slab_middle_A": {"O": -0.46}}, "ground_state": {"method": "r²SCAN", "program": "dft", "energy_above_hull_meV_per_atom": 112, "magnetic_order": "none"}, "run_times": {"this_property": ["The learned potential PET-OMat, first guess at the structure, which DFT may not use (40 atoms): 26 s on 4 vCPUs (AMD EPYC).", "The learned potential PET-OMat, screening and relaxations of candidate slabs, 5 runs: from 3.7 min (at most 128 atoms, 1 face) to 27 min (at most 128 atoms, 14 faces) on 16 vCPUs, summing to 54 min.", "r²SCAN relaxation in a fixed cell, 6 runs (cell with vacuum): from 78 s (80 atoms, 4 k-points, 10 steps) to 6.1 min (160 atoms, 9 k-points, 13 steps) on 16 vCPUs, summing to 15 min.", "r²SCAN single point, 12 runs: from 18 s (80 atoms, 5 k-points, cell with vacuum) to 3.0 min (160 atoms, 9 k-points, cell with vacuum) on 16 vCPUs, summing to 11 min.", "r²SCAN single point (40 atoms, 25 k-points): 35 s on 4 vCPUs (Intel Xeon Platinum 8259CL).", "r²SCAN single point with band energies, 4 runs: from 5 s (40 atoms, 18 k-points, bands at 1 k-point) to 4.4 min (120 atoms, 12 k-points, bands at 14 k-points, cell with vacuum) on 16 vCPUs (AMD EPYC), summing to 8.7 min.", "HSE06 single point with band energies (40 atoms, 18 k-points, bands at 1 k-point): 81 s on 32 vCPUs (AMD EPYC).", "HSE06 single point, 3 runs (80 atoms, cell with vacuum): from 2.6 min (3 k-points) to 3.5 min (4 k-points) on 16 vCPUs, summing to 9.0 min.", "Together these used 27 vCPU-hours.", "These runs were for 3 cuts of its faces together."]}}